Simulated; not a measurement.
{"material": "amorphous SiO₂/largely crystalline HfO₂ with an oxide layer of 75% Be and 25% Mg", "family": "dipole layers between amorphous silica and largely crystalline hafnia", "design": {"dopant": "Be", "codopant": "Mg", "share": 25}, "added_cations_1e14_per_cm2": {"Be": 5.44, "Mg": 1.81}, "method": "Learned potentials made this structure. NEP89 quenched the two films, and PET-MAD relaxed them, and then, with every mass set to 25 u, melted the middle of the stack at 5000 K, held it at 3200 K for 4.5 ps, cooled it to 1400 K in 9 ps and then to 100 K, and relaxed it. r²SCAN at 500 eV (PAW, Γ point, dipole correction) then relaxed it for up to 12 steps, towards 0.12 eV/Å. Atoms tagged 0 stayed where the potentials put them, and those tagged 2 moved as one body. The undoped stacks' and crystalline oxides' values were calculated beforehand in the DFT code, with the same PAW files. A threshold shift is the vacuum step of a blank, which is the same stack with a layer of HfO₂, less this stack's.", "check_against_measurements": "This method missed its check: for six elements, differences between mean shifts were 0.32 V off, where 0.25 was allowed and predicting no change gives 0.44. That supports a large change's direction, and not its size. The other quantities are unchecked. No measured shift was compared for Be.", "limits": "There is no silicon channel, gate metal or fixed charge, and the layer was put at the interface by hand. The potentials have no explicit long-range electrostatics. PET-MAD's energies favour large dipoles more than r²SCAN's do, so it probably exaggerates differences between layers. The slab's free faces can set its gap. The melt's height is fixed by an assumed volume for each oxide, which the added thickness mostly repeats.", "note": "This is one small glass. Its step scatters from glass to glass by 0.6 to 1.2 V, depending on the layer, so only the mean of many is a prediction. A state's shares are as the DFT code divides it among the atoms, and another division would give other shares.", "zero_of_the_shifts": "The blank only adds HfO₂ to HfO₂, which should shift nothing, yet its vacuum step lies 0.26 ± 0.05 V from that of the stack with no layer, for an unknown cause. So the zero of these shifts is unsure by about that much, and those from the blank were mostly more negative than the measured ones.", "threshold_shift_of_all_cells_V": {"mean": 0.016, "standard_error": 0.08, "cells": 127, "mean_from_the_stack_with_no_layer": 0.277}, "r2SCAN": {"vacuum_step_hafnia_less_silica_eV": -1.936, "slab_gap_eV": 3.921, "highest_filled_state_shares": {"O": 0.95, "Si": 0.03, "Hf": 0.01, "Mg": 0.01, "Be": 0.01}, "lowest_empty_state_shares": {"O": 0.44, "Si": 0.0, "Hf": 0.54, "Mg": 0.01, "Be": 0.01}, "threshold_shift_V": 0.986, "largest_force_left_eV_per_angstrom": 0.084, "dopants": {"Be": {"effective_coordination_number": 3.08, "oxygen_bond_angstrom": 1.583, "share_of_its_oxygens_on_Si": 0.56, "share_of_its_oxygens_on_Hf": 0.56}, "Mg": {"effective_coordination_number": 4.13, "oxygen_bond_angstrom": 2.042, "share_of_its_oxygens_on_Si": 0.44, "share_of_its_oxygens_on_Hf": 0.78}}, "Si_O_Si_bridges": 39, "oxygens_on_one_Si": 18, "O_O_bonds": 0}, "structure_from_the_learned_potentials": {"cell_angstrom": [10.5, 10.5, 28.0], "elements": "O O O O Si O O Si O O O Si O O Si O O Si O O O O O O O O O O Si O Si O Si O O Si O Si O O O O Si O Si O O Si O O Si Si Si O O Si O O O O O Si Si O Si Si O Si Si Si O O O O O O O O O O Hf Hf Hf Hf Hf O Hf O O Hf Hf O O O O O O O O Hf O O O Hf Hf O Hf O O Hf Hf O Hf O O Hf O O O O O O Hf O O Hf Hf Hf O O Hf Hf Hf O Hf O O O O O O O O O Mg Be Mg O O Be O O O O Be Be Be O O Be", "tags": "0100001010110000100011001011011001110111011010101010100011111110001101102121212122212111221212222211221212211112222121111221121121112222111112211111111111111111", "positions_angstrom": [[1.927, 1.31, 7.84], [7.978, 0.041, 16.801], [3.949, 4.829, 6.068], [0.362, 1.265, 5.719], [1.901, 1.433, 6.207], [4.692, 8.739, 5.584], [7.933, 6.9, 12.852], [2.369, 4.428, 6.198], [0.692, 2.241, 13.893], [0.579, 6.617, 7.642], [0.532, 6.431, 12.017], [7.145, 7.81, 11.737], [9.398, 4.539, 7.42], [5.057, 4.369, 8.269], [8.849, 8.543, 6.264], [2.846, 0.21, 5.692], [9.744, 10.482, 11.754], [0.757, 1.27, 8.956], [10.086, 7.746, 5.543], [2.122, 8.178, 6.063], [8.551, 3.217, 13.917], [9.262, 4.466, 11.806], [7.41, 8.107, 5.631], [7.438, 3.297, 8.645], [5.517, 2.573, 10.236], [5.612, 6.641, 6.878], [4.747, 8.095, 9.876], [1.302, 8.922, 12.055], [5.364, 5.053, 6.838], [1.392, 3.957, 11.918], [1.759, 7.409, 12.442], [6.166, 9.104, 7.702], [8.04, 3.655, 7.168], [2.9, 3.382, 14.211], [0.226, 5.188, 9.746], [8.672, 8.52, 9.391], [9.86, 1.13, 8.152], [8.168, 0.054, 11.286], [1.1, 10.449, 9.849], [0.608, 2.534, 9.911], [2.357, 2.89, 5.645], [7.623, 1.49, 11.606], [7.624, 6.844, 14.545], [6.804, 4.389, 6.357], [1.43, 3.7, 13.59], [1.598, 4.3, 7.654], [3.999, 9.282, 12.286], [5.981, 8.136, 6.395], [2.999, 1.946, 10.656], [1.528, 5.65, 5.444], [4.45, 1.362, 10.549], [9.491, 1.085, 6.564], [6.156, 3.887, 9.46], [8.904, 10.156, 6.113], [3.611, 9.394, 7.89], [0.962, 7.053, 6.125], [1.984, 7.266, 14.011], [10.097, 8.374, 10.143], [7.666, 7.525, 10.221], [8.132, 10.032, 9.722], [6.644, 4.84, 10.653], [7.91, 2.24, 15.072], [4.322, 7.972, 11.454], [8.875, 8.168, 7.838], [4.966, 9.235, 8.781], [0.256, 5.11, 8.158], [5.659, 7.272, 12.051], [0.145, 5.039, 11.329], [3.306, 9.262, 6.291], [0.344, 9.568, 10.951], [4.952, 0.15, 9.618], [8.444, 2.309, 6.344], [2.645, 6.434, 22.494], [4.657, 4.975, 16.729], [2.641, 1.185, 22.497], [6.344, 10.44, 18.893], [6.143, 8.874, 22.553], [9.602, 2.528, 18.749], [4.39, 1.224, 20.543], [5.997, 7.52, 18.122], [9.644, 5.063, 21.023], [4.393, 2.478, 22.127], [0.894, 7.726, 22.124], [9.88, 4.157, 17.379], [7.892, 7.727, 22.124], [8.881, 0.983, 14.564], [0.553, 6.649, 15.278], [2.564, 0.088, 18.776], [7.892, 1.227, 20.542], [0.893, 2.476, 22.125], [0.779, 1.414, 18.413], [2.644, 8.875, 22.556], [4.949, 1.129, 12.128], [0.895, 3.948, 20.736], [0.889, 1.226, 20.541], [2.644, 3.626, 22.554], [9.642, 6.431, 22.495], [7.89, 6.477, 20.54], [6.158, 2.375, 18.109], [1.986, 9.018, 17.267], [6.141, 6.434, 22.495], [9.643, 3.622, 22.548], [7.987, 5.128, 16.972], [2.646, 10.313, 21.028], [6.29, 3.989, 16.845], [6.143, 1.185, 22.497], [6.143, 5.063, 21.024], [3.573, 2.072, 16.97], [6.301, 2.468, 15.277], [6.535, 9.089, 17.007], [4.285, 6.22, 18.231], [7.893, 9.2, 20.737], [6.143, 10.314, 21.027], [9.644, 8.871, 22.548], [6.144, 3.625, 22.551], [7.914, 1.324, 18.349], [4.391, 6.475, 20.538], [9.144, 6.85, 15.048], [0.749, 8.047, 18.457], [0.611, 5.77, 17.076], [3.547, 0.798, 14.302], [4.393, 3.948, 20.737], [4.393, 7.725, 22.125], [6.143, 5.101, 18.865], [0.637, 4.818, 14.376], [7.894, 2.478, 22.125], [7.768, 6.438, 18.491], [7.438, 4.647, 12.576], [4.393, 9.198, 20.738], [9.549, 5.326, 18.979], [2.309, 1.786, 15.512], [4.541, 0.937, 18.263], [9.645, 10.313, 21.025], [0.897, 9.199, 20.738], [2.644, 5.063, 21.024], [7.893, 3.95, 20.736], [9.825, 10.38, 18.773], [0.549, 8.638, 15.901], [8.421, 2.683, 16.582], [3.274, 7.609, 17.208], [0.976, 2.911, 17.038], [9.643, 1.181, 22.497], [0.892, 6.474, 20.54], [6.886, 5.401, 14.494], [4.731, 2.502, 13.892], [9.85, 8.782, 18.381], [9.71, 10.117, 15.742], [6.859, 8.068, 15.284], [3.057, 6.971, 11.563], [4.09, 0.074, 13.012], [7.346, 9.374, 12.099], [4.75, 10.016, 16.921], [8.533, 8.179, 17.906], [6.044, 3.308, 12.758], [1.117, 6.421, 18.752], [6.261, 2.121, 11.808], [9.662, 2.078, 13.708], [1.088, 0.438, 16.576], [2.515, 5.573, 18.947], [1.775, 2.783, 10.787]]}, "structure_after_r2SCAN": {"cell_angstrom": [10.5, 10.5, 28.0], "elements": "O O O O Si O O Si O O O Si O O Si O O Si O O O O O O O O O O Si O Si O Si O O Si O Si O O O O Si O Si O O Si O O Si Si Si O O Si O O O O O Si Si O Si Si O Si Si Si O O O O O O O O O O Hf Hf Hf Hf Hf O Hf O O Hf Hf O O O O O O O O Hf O O O Hf Hf O Hf O O Hf Hf O Hf O O Hf O O O O O O Hf O O Hf Hf Hf O O Hf Hf Hf O Hf O O O O O O O O O Mg Be Mg O O Be O O O O Be Be Be O O Be", "tags": "0100001010110000100011001011011001110111011010101010100011111110001101102121212122212111221212222211221212211112222121111221121121112222111112211111111111111111", "positions_angstrom": [[1.927, 1.31, 7.84], [8.215, -0.36, 16.673], [3.949, 4.829, 6.068], [0.362, 1.265, 5.719], [1.901, 1.433, 6.207], [4.692, 8.739, 5.584], [7.952, 6.692, 12.73], [2.369, 4.428, 6.198], [0.828, 1.941, 13.702], [0.579, 6.617, 7.642], [0.532, 6.321, 12.066], [7.146, 7.662, 11.682], [9.398, 4.539, 7.42], [5.057, 4.369, 8.269], [8.849, 8.543, 6.264], [2.846, 0.21, 5.692], [9.744, 10.477, 11.755], [0.757, 1.27, 8.956], [10.086, 7.746, 5.543], [2.122, 8.178, 6.063], [8.693, 2.823, 13.711], [9.349, 4.295, 11.728], [7.41, 8.107, 5.631], [7.438, 3.297, 8.645], [5.509, 2.546, 10.21], [5.612, 6.641, 6.878], [4.786, 8.044, 9.821], [1.26, 8.836, 12.091], [5.364, 5.053, 6.838], [1.47, 3.882, 11.908], [1.782, 7.313, 12.383], [6.166, 9.104, 7.702], [8.04, 3.655, 7.168], [2.973, 3.176, 14.154], [0.295, 5.196, 9.746], [8.668, 8.466, 9.388], [9.86, 1.13, 8.152], [8.154, -0.054, 11.285], [1.082, 10.438, 9.865], [0.612, 2.532, 9.909], [2.357, 2.89, 5.645], [7.58, 1.369, 11.577], [7.801, 6.61, 14.422], [6.804, 4.389, 6.357], [1.487, 3.443, 13.54], [1.598, 4.3, 7.654], [3.981, 9.179, 12.202], [5.981, 8.136, 6.395], [2.989, 1.887, 10.608], [1.528, 5.65, 5.444], [4.444, 1.335, 10.508], [9.491, 1.085, 6.564], [6.149, 3.868, 9.448], [8.904, 10.156, 6.113], [3.611, 9.394, 7.89], [0.962, 7.053, 6.125], [2.126, 7.044, 13.924], [10.08, 8.341, 10.175], [7.658, 7.434, 10.156], [8.118, 9.965, 9.721], [6.659, 4.786, 10.661], [8.111, 1.87, 14.901], [4.327, 7.876, 11.376], [8.875, 8.168, 7.838], [4.966, 9.235, 8.781], [0.256, 5.11, 8.158], [5.646, 7.181, 12.012], [0.21, 4.94, 11.312], [3.306, 9.262, 6.291], [0.346, 9.533, 10.962], [4.98, 0.13, 9.606], [8.444, 2.309, 6.344], [2.931, 6.005, 22.33], [4.944, 4.582, 16.546], [2.926, 0.755, 22.332], [6.601, 10.042, 18.74], [6.428, 8.445, 22.388], [9.86, 2.118, 18.564], [4.676, 0.795, 20.378], [6.297, 7.133, 18.01], [9.929, 4.634, 20.858], [4.679, 2.048, 21.962], [1.18, 7.297, 21.96], [10.136, 3.792, 17.19], [8.177, 7.298, 21.96], [9.073, 0.604, 14.424], [0.717, 6.38, 15.183], [2.843, -0.306, 18.635], [8.178, 0.798, 20.377], [1.179, 2.047, 21.961], [1.04, 1.032, 18.279], [2.929, 8.445, 22.392], [4.944, 1.055, 12.072], [1.18, 3.519, 20.572], [1.175, 0.796, 20.376], [2.929, 3.196, 22.39], [9.927, 6.002, 22.33], [8.176, 6.047, 20.375], [6.437, 1.984, 17.968], [2.38, 8.691, 17.102], [6.427, 6.004, 22.33], [9.929, 3.193, 22.383], [8.284, 4.796, 16.776], [2.931, 9.884, 20.863], [6.596, 3.631, 16.72], [6.428, 0.755, 22.332], [6.428, 4.634, 20.859], [3.796, 1.752, 16.906], [6.51, 2.1, 15.157], [6.726, 8.74, 16.918], [4.579, 5.811, 18.052], [8.178, 8.77, 20.572], [6.429, 9.884, 20.862], [9.929, 8.442, 22.383], [6.429, 3.196, 22.387], [8.184, 0.932, 18.194], [4.676, 6.045, 20.373], [9.342, 6.728, 14.852], [1.184, 7.693, 18.316], [0.839, 5.475, 16.981], [3.73, 0.578, 14.275], [4.678, 3.518, 20.573], [4.678, 7.296, 21.96], [6.445, 4.684, 18.685], [0.647, 4.465, 14.427], [8.179, 2.048, 21.961], [8.081, 6.065, 18.334], [7.542, 4.424, 12.515], [4.679, 8.768, 20.573], [9.775, 4.854, 18.826], [2.488, 1.559, 15.457], [4.8, 0.602, 18.136], [9.93, 9.883, 20.86], [1.182, 8.77, 20.574], [2.929, 4.633, 20.86], [8.178, 3.52, 20.571], [10.136, 9.972, 18.602], [0.785, 8.321, 15.885], [8.653, 2.32, 16.407], [3.596, 7.208, 17.034], [1.258, 2.595, 16.941], [9.929, 0.751, 22.333], [1.178, 6.044, 20.376], [7.147, 5.129, 14.441], [4.848, 2.313, 13.875], [10.249, 8.38, 18.155], [9.936, 9.764, 15.617], [6.99, 7.78, 15.175], [3.022, 6.915, 11.412], [4.176, -0.054, 12.934], [7.406, 9.215, 12.094], [4.93, 9.643, 16.819], [8.905, 7.757, 17.768], [6.069, 3.194, 12.732], [1.474, 6.056, 18.506], [6.245, 2.034, 11.756], [9.809, 1.658, 13.461], [1.351, 0.122, 16.429], [2.822, 5.154, 18.766], [1.798, 2.748, 10.764]]}, "run_times": ["melt and quench of 2 cells with the learned potential PET-MAD, 64 runs (160 atoms): 1,995 to 9,053 s each on 4 vCPUs (AMD EPYC, Intel Xeon).", "r²SCAN relaxation, 128 runs (160 atoms): 138 to 1,126 s each on 16 vCPUs (AMD EPYC, Intel Xeon).", "HSE06 single point, 4 runs (160 atoms): 583 to 738 s each on 16 vCPUs (Intel Xeon)."]}